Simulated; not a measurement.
{"film": "MoSi2", "face": "tetragonal MoSi₂(112)", "precursor": "Mo((CH3)3CN)2(N(CH3)2)2", "co_reactants": ["Si2H6"], "about": "A calculated cycle of thermal atomic layer deposition (ALD), in growth on one face of the film itself, so it says nothing of nucleation on another material. Its values are calculated, and use a measurement only where they say so. The precursor and the process may never have been tried, and volatility wasn't calculated. * marks an adsorbed species, (g) a gas and (s) a solid. Formulas show which atoms are joined, and no multiple bonds.", "caveat": "In rev-vdW-DF2's tests of this slab with Cl, CO and an adatom, a finer k-mesh than the energies' moved an energy of adsorption by up to 0.02 eV (1.8%), a wider cell (where the site was the same) by 0.03 eV (2.3%), and more held layers by 0.09 eV (7.4%), where the percentages are of those energies' mean size. Its outer atoms shift off their symmetric places, in patterns that lie within 0.02 eV a cell of one another. The film is taken to be this form of the crystal, though it may grow in another, or be amorphous.", "series": ["Thermal ALD on tetragonal MoSi₂(112) with Si2H6, in which the metal's precursor changes", "Thermal ALD on tetragonal MoSi₂(112) from Mo((CH3)3CN)2(N(CH3)2)2, in which the co-reactant changes", "Thermal ALD from Mo((CH3)3CN)2(N(CH3)2)2 and Si2H6, in which the film or its face changes"], "conditions": "Mo((CH3)3CN)2(N(CH3)2)2 at 10 Pa for 2 s, then Si2H6 at 100 Pa for 10 s, each followed by 5 s in vacuum.", "method": {"slab": "The slab was cut from the crystal at rev-vdW-DF2's lattice (a = 3.215, c = 7.867 Å), and is 8.3 Å thick, with its lowest 57% of atoms held and Si outermost. In rev-vdW-DF2 it had the lowest surface energy of 19 endings of 9 low-index faces that aren't polar, each in its smallest cell, at chemical potentials midway between those of the film's equilibria with its two neighbouring solids.", "dft": "Plane-wave PAW DFT in our DFT code. Each adsorbed fragment and each step was calculated alone on a slab about 11 to 14 Å wide. Learned potentials proposed poses and paths, and rev-vdW-DF2 gave the structures and the adsorbates' harmonic vibrations. r²SCAN+rVV10, optB88-vdW and RPBE are single points on those. optB88-vdW is close kin to rev-vdW-DF2, so their agreement shows little. RPBE has no dispersion, and can leave a molecule unbound on those structures, which acts as a false barrier to its landing, so its kinetics means little for bulky precursors.", "network": "The steps were listed by rule: the loss of each ligand, the scissions of small fragments, chosen transfers of H and of ligands, and the ways to volatile products. A step outside that list may be faster. A metal complex or silane that any of our cycles doses is taken only in the pose in which it lands, even where a step makes it on the face. Some have a form that is lower by 0.2 to about 2 eV, so such a step can be far too slow. A larger ligand breaks down only by the one or two routes that a rough search with the learned potential PET-MAD found easiest, and takes H in one order. That choice matters: for one Ru precursor, adding other cycles' carbon fragments cut the growth 7 to 600 times, and the precursor's own deposition thousands of times.", "rates": "Harmonic transition-state theory, on the adsorbates' own modes less a saddle's lowest, with those under 50 cm⁻¹ raised to that, and ideal gases with their full entropy. There's no tunnelling, and equivalent paths count once. Diffusion and a molecule's landing in its adsorbed state are assumed to have no barrier. An atom joins or leaves a solid, with no barrier, as a bare adatom. On a flat face a lone one usually lies well above the solid, so the last ligand may leave more easily at a real step or island. A metal atom can also do so with one of the face's O, as at a kink, and in a further run with one halogen. Either can give etching, which may or may not be real. Where DFT's layers of a compound film's own elements, or of Al or Zn, gather into islands, atoms also pass straight between those and the solids, which can speed etching as well as growth, though a step's values are a lone adatom's. Other atoms first have to leave theirs.", "simulation": "Our own mean-field rate equations, with 15 sites a nm² and nothing fitted to measurements, ran from the clean face for up to 100 cycles. Residues can go on building up for thousands, so even a growth that isn't marked as still changing may later fall, or stop. By-products never return, one with a metal, Si or B but no C or H leaves no faster than its vapour pressure in that functional allows (where it isn't also a reactant, and the calculated solids and 100 Pa of O2 can make it up; RPBE's is often many powers of ten above the others', and can give false etching), and the face keeps its structure. In a cycle, residues stay on top and block the face, and a solid that their chemical potentials favour is only noted. The precursor was also run by itself, on the steps that all its cycles on this face share, and once more with its metal's carbides, nitrides, oxides and phosphides free to grow and one atomic layer of the film within reach. Any carbon of its own can also become graphite, with no barrier, in a third such run, and in no other. In those three its own O, and its N except on a nitride, are crowded as its other fragments are. No other solid has a surface of its own, so the model can miss the growth of an oxide that ends a real window. The cycles ended sooner only where they repeated exactly, or were very slow to integrate. Any others are marked as still changing if their deposit varied by over 5% plus 0.005 atoms a nm² in the last 30, unless they swing. A swing's mean can depend on the time steps. The metal and each calculated compound of the film's two elements can grow, with no barrier to nucleation or to mixing, though a bare metal atom reaches a compound only through its pure solid, and one atomic layer of the earlier film can react in each cycle, or in the whole of a reactant's run by itself. Many windows rest on that depth. Si or B that nothing takes up stays adsorbed, so its dose limits itself by assumption. Bare foreign adatoms that are under 1e-20 a site name no solid, unless the face also holds islands of them, or bare carbon chains.", "crowding": "A fragment's binding weakens as in DFT's layers of it, or of one with the same two or more atoms other than H, and steeply beyond the densest, which a small cell can make too sharp for a large ligand. Any other, and NH3, is raised by the layer's spreading pressure times its van der Waals footprint, and if it's volatile by at most its binding. Any attraction in DFT's layers is left out, unless single atoms gather into islands. A gas with a calculated vapour pressure counts as volatile above 1e-4 Pa, a sharp switch that can itself start or stop the growth. Only this cycle's own layers lend their curves, so another cycle on this face may crowd the same fragment differently. A molecule that may lie on top of the layer takes almost no room, so one that evaporates slowly can pile up past a layer. A metal complex's saddle is raised as its reactants are, and any other by the mean of its two sides. There are no hydrogen bonds between unlike species, so NH3 and H2O are hindered too much. In 5678 of our rev-vdW-DF2 calculations of a fragment or a saddle in a layer of another, made after this rule was chosen, the mean rise was 0.52 eV, and 0.80 eV by this rule, whose mean error was 0.50 eV (77% of the rises' mean size). 40% of those layers were of O, CO, Cl or F, and 75% on pure metals. A full layer can jam, since a step's products need their whole size in it, which can give a false lack of growth. Growth can be very sensitive to those sizes: making one residue 7% smaller cut one cycle's a hundredfold, and giving fragments that differ only in H their own sizes, in place of one, moved some onsets by over 200 K, in several functionals alike. The model also assumes that H crowds only H, that bare metal atoms crowd only each other, that a co-reactant's own O, N, halogen, Si, B, Al or Zn species crowd only each other (but for O beside a halide or oxide precursor), and that all the rest crowd each other. In DFT's layers those groups do crowd each other. The assumption stands in for a real layer's defects and for reactions on top of it, so the groups' amounts can add up to more than a real face holds. One further run has a single group. Where a layer was calculated in two cells, and its lone fragment binds more strongly in the wider one than in the narrower, that gain is left out, as is any smaller repulsion."}, "checks_against_measurements": ["This model missed our pass mark against published processes (70% of each outcome right, and temperatures within 50 K, better than guessing their median and 75% in order). So did an earlier version, whose cases guided its changes. It ran at its own doses, on flat faces, and is fitted to no case, but wasn't built blind to any. Growth counted, self-limited or not, at any temperature that the paper tried, unless one foreign solid stayed favoured. The figures are rev-vdW-DF2's. Its new cases are too few for a pass. Of 6 processes that grew the metal, it grew it in 3, but all of those are just old cases with one more dose. In 6 that grew an oxide or a nitride, it grew no metal, but nothing else either. For 7 precursors, its temperatures of decomposition were a mean 219 K from the published ones (42% of the absolute temperature; +162 K with its sign), or 120 K (23%; +40 K) if their carbon can become graphite, against 85 K for guessing their median. Many of the published ones are only upper bounds, and one is disputed. On the old cases, which are no test of the changes, it grew the metal in 19 of the 24 that did (RPBE in 4, and rev-vdW-DF2 in 2 if every adsorbate crowds every other), and wrongly in 3 of the 11 that didn't. It was off by 78 K (16%; +58 K) in 18 lowest reported temperatures of growth, against 47 K for guessing, and by 267 K (50%; +255 K) in 8 of decomposition, or 126 K (24%; +37 K) with graphite, against 86 K. Temperatures outside 50 to 650 °C count as those ends, and without graphite 9 of the 15 precursors didn't decompose below 650 °C. Most of the processes that grew the metal burn the ligands of Ru, Rh or Ir, and none confirms the model's growth from a chloride, or of a silicide or an aluminide.", "Against the tabulated enthalpies of 26 whole reactions of 12 precursors (halides, carbonyls and RuO₄), for each molecule of precursor, the mean absolute error was 1.57 eV (47% of the mean size) in rev-vdW-DF2, 1.59 (47%) in r²SCAN+rVV10, 1.94 (57%) in optB88-vdW and 1.76 (52%) in RPBE. Every one was too far uphill in every method, so the methods' spread doesn't show this error. VASP repeated three of them in all but RPBE, and was a further 0.05 to 0.36 eV uphill (2% to 13% of the error). In rev-vdW-DF2, 93 differences between them of over 0.3 eV (5.1 on average) were 15% off, and 95% had the right sign. So rev-vdW-DF2 missed our pass mark (0.5 eV and 15%). For 3 that burn two precursors' ligands, the mean absolute error was 5.53 eV (8.9% of the mean size) in rev-vdW-DF2, 4.46 (7.1%) in r²SCAN+rVV10, 5.67 (9.1%) in optB88-vdW and 4.88 (7.8%) in RPBE. So rev-vdW-DF2 missed our pass mark (the same).", "Against 15 barriers of small molecules on Ru, Rh, Ir and NiAl, derived from measurements (three are those of functionals that match molecular beams, one of them RPBE), the mean absolute error was 0.41 eV (46% of the mean size) in rev-vdW-DF2, 0.50 (55%) in r²SCAN+rVV10, 0.35 (39%) in optB88-vdW and 0.16 (18%) in RPBE. On average rev-vdW-DF2 put the 7 from the gas 0.56 eV (77%) too low, the 5 splittings on the surface 0.29 eV (31%) too low and the 3 recombinations 0.28 eV (22%) too high. In rev-vdW-DF2, 29 differences between them of over 0.2 eV (0.87 on average) were 58% off, and 86% had the right sign. So rev-vdW-DF2 missed our pass mark (0.2 eV and 25%, with differences under 50% off and 85% right in sign). RPBE met it. Trends between faces are barely tested. No measured case had a halogen, a precursor or a large ligand, or was on Mo or a silicide.", "Against 9 binding energies of H, O and small molecules on Ru, Rh and Ir, derived from measurements, the mean absolute error was 0.33 eV (29% of the mean size) in rev-vdW-DF2, 0.49 (43%) in r²SCAN+rVV10, 0.33 (29%) in optB88-vdW and 0.29 (25%) in RPBE. In rev-vdW-DF2, all of them were too strong. RPBE's error is mostly that of NH₃ and two alkanes, which it binds too weakly or not at all. In rev-vdW-DF2, 7 differences between them of over 0.2 eV (0.61 on average) were 25% off, and 100% had the right sign. So rev-vdW-DF2 missed our pass mark (0.2 eV and 25%, with differences under 50% off and 85% right in sign). Trends between faces are barely tested. No measured case had a halogen, a precursor or a large ligand, or was on Mo or a compound."], "this_network": {"fragments": 84, "steps": {"with a saddle": 119, "with no saddle on their lowest proposed path": 5, "with an estimated top": 2}, "layers": 17}, "how_steps_are_given": "Each functional's list is the reaction energy and the barrier (electronic, in eV), and log10 of the rate constant per second at 200, 300 and 400 °C. All are for the bare face, and count from reactants that lie apart, so crowding changes them. A rate is the constant times each reactant's coverage, and a landing's is for one site at its dose's pressure. The bonds and the prefactor are rev-vdW-DF2's, and the prefactor goes with the electronic barrier at 300 °C. The lists of fastest steps rank only scissions, chosen transfers and desorption, and not additions or most other reverse steps, which may be faster.", "cycle": {"simulation": "rev-vdW-DF2's at 400 °C", "outcome": "no growth of MoSi2, with solid Si3N4 favoured", "route": "A closed route for one unit of film, which doesn't run at any useful rate. It's pieced together from the commonest steps in any of that simulation's cycles, with a preference for taking up a co-reactant and for ordinary by-products.", "net": {"reaction": "Mo((CH3)3CN)2(N(CH3)2)2(g) + Si2H6(g) → MoSi2(s) + (CH3)3CNH2(g) + CH3C(CH2)CH3(g) + 2 CH3NCH2(g) + 7/2 H2(g) + 1/2 N2(g)", "electronic energy, and free energy at 200, 300 and 400 °C with each gas at 1 bar, in eV": {"rev-vdW-DF2": [0.51, -3.71, -4.49, -5.27], "r²SCAN+rVV10": [0.64, -3.58, -4.36, -5.14], "optB88-vdW": [1.11, -3.11, -3.89, -4.67], "RPBE": [-0.06, -4.28, -5.06, -5.84]}, "agreement": "The functionals agree on the sign at 300 °C, where they differ by up to 1.17 eV, or 26% of its mean size.", "by_other_methods": {"about": "Enthalpy at 298 K, partly from measurement. The gases and the solid's free atoms are in each method, in Gaussians, with rev-vdW-DF2's vibrations. The atoms condense by their elements' measured enthalpies of sublimation (CRC Handbook, 2000), and a compound forms from its elements in rev-vdW-DF2. It has no spin–orbit coupling, whose lowering of a heavy atom would put deposition further downhill. No rate or simulation uses it. Against the tabulated enthalpies of 12 reductions of gaseous halides and oxides by H₂, the mean absolute error was 0.46 eV (20% of the mean size) in ωB97M-V, 0.55 (23%) in ωB97M(2) and 0.35 (15%) in CCSD(T). So ωB97M-V missed our pass mark (0.5 eV and 15%). On the 26 reactions by which the slabs' methods were checked, the mean absolute error was 0.72 eV (21% of the mean size) in ωB97M-V, 0.85 (25%) in ωB97M(2) and 0.32 (9.4%) in CCSD(T). On the 3 that burn ligands, the mean absolute error was 1.68 eV (2.7% of the mean size) in ωB97M-V, 1.68 (2.7%) in ωB97M(2) and 0.32 (2.1%) in CCSD(T) (on the 1 that gave a value). No scored case had Rh or Ir.", "enthalpy_at_25_°C_eV": {"ωB97M-V": -1.46, "ωB97M(2)": -0.57}}}, "doses": [{"dose": "Mo((CH3)3CN)2(N(CH3)2)2", "sum": "Mo((CH3)3CN)2(N(CH3)2)2(g) + 2 Si* → MoSi2(s) + (CH3)3CNH2(g) + CH3C(CH2)CH3(g) + 2 CH3NCH2(g) + 1/2 H2(g) + N*", "steps": [{"step": "Mo((CH3)3CN)2(N(CH3)2)2(g) → Mo((CH3)3CN)2(N(CH3)2)2*", "rev-vdW-DF2": [-3.08, 0.0, 3.7, 3.6, 3.6], "r²SCAN+rVV10": [-3.47, 0.0, 3.7, 3.6, 3.6], "optB88-vdW": [-3.25, 0.0, 3.7, 3.6, 3.6], "RPBE": [-0.06, 0.0, -7.0, -6.8, -6.7]}, {"step": "Mo((CH3)3CN)2(N(CH3)2)2* → Mo((CH3)3CN)2(N(CH3)2)* + N(CH3)2*", "rev-vdW-DF2": [-1.5, 0.3, 9.8, 10.4, 10.8], "r²SCAN+rVV10": [-1.59, 0.36, 9.3, 9.9, 10.4], "optB88-vdW": [-1.4, 0.3, 9.8, 10.4, 10.8], "RPBE": [-1.81, 0.23, 10.6, 11.0, 11.3], "bonds_at_the_saddle": "Mo–N 3.82 Å", "log10_prefactor": 13.0}, {"step": "Mo((CH3)3CN)2(N(CH3)2)* → Mo((CH3)3CN)2* + N(CH3)2*", "rev-vdW-DF2": [-0.67, 0.38, 9.8, 10.5, 10.9], "r²SCAN+rVV10": [-0.84, 0.49, 8.6, 9.5, 10.1], "optB88-vdW": [-0.62, 0.37, 9.9, 10.6, 11.0], "RPBE": [-0.71, 0.24, 11.3, 11.7, 12.0], "bonds_at_the_saddle": "Mo–N 2.98 Å", "log10_prefactor": 13.8}, {"step": "Mo((CH3)3CN)2* → Mo((CH3)3CN)* + (CH3)3CN*", "rev-vdW-DF2": [-0.15, 1.24, -0.8, 1.5, 3.1], "r²SCAN+rVV10": [-0.09, 1.34, -1.8, 0.6, 2.4], "optB88-vdW": [-0.14, 1.24, -0.7, 1.5, 3.1], "RPBE": [-0.35, 1.39, -2.4, 0.2, 2.0], "bonds_at_the_saddle": "Mo–N 2.51 Å", "log10_prefactor": 12.4}, {"step": "Mo((CH3)3CN)* → Mo(CH3C(CH2)(CH3)N)* + H*", "rev-vdW-DF2": [-0.11, 1.04, 2.8, 4.5, 5.7], "r²SCAN+rVV10": [-0.06, 1.13, 1.9, 3.7, 5.0], "optB88-vdW": [-0.12, 1.11, 2.1, 3.9, 5.2], "RPBE": [-0.08, 1.16, 1.5, 3.5, 4.8], "bonds_at_the_saddle": "C–H 1.78 Å", "log10_prefactor": 13.7}, {"step": "Mo(CH3C(CH2)(CH3)N)* → Mo* + CH3C(CH2)(CH3)N*", "note": "Its lowest proposed path only rose, with no saddle, so the barrier is a lower bound for that path.", "rev-vdW-DF2": [-0.03, 0.88, 2.9, 4.5, 5.7], "r²SCAN+rVV10": [-0.14, 0.69, 5.0, 6.2, 7.1], "optB88-vdW": [-0.04, 0.87, 3.0, 4.6, 5.8], "RPBE": [0.33, 1.3, -1.6, 0.8, 2.5], "log10_prefactor": 12.3}, {"step": "CH3C(CH2)(CH3)N* → CH3C(CH2)CH3* + N*", "rev-vdW-DF2": [0.18, 0.8, 5.9, 7.4, 8.4], "r²SCAN+rVV10": [0.17, 0.87, 5.2, 6.8, 7.9], "optB88-vdW": [0.14, 0.74, 6.6, 7.9, 8.8], "RPBE": [0.06, 0.57, 8.4, 9.4, 10.1], "bonds_at_the_saddle": "C–N 2.62 Å", "log10_prefactor": 14.4}, {"step": "CH3C(CH2)CH3* → CH3C(CH2)CH3(g)", "rev-vdW-DF2": [1.19, 1.19, 6.0, 8.1, 9.5], "r²SCAN+rVV10": [1.34, 1.34, 4.4, 6.7, 8.4], "optB88-vdW": [1.19, 1.19, 5.9, 8.0, 9.4], "RPBE": [0.23, 0.23, 13.0, 13.1, 13.1], "log10_prefactor": 18.5}, {"step": "N(CH3)2* → CH3NCH2* + H*", "times": "2", "rev-vdW-DF2": [0.32, 1.15, 1.5, 3.4, 4.7], "r²SCAN+rVV10": [0.26, 1.2, 0.9, 2.9, 4.3], "optB88-vdW": [0.31, 1.17, 1.2, 3.1, 4.5], "RPBE": [0.48, 1.32, -0.3, 1.9, 3.4], "bonds_at_the_saddle": "C–H 1.75 Å", "log10_prefactor": 13.5}, {"step": "(CH3)3CN* + H* → (CH3)3CNH*", "rev-vdW-DF2": [0.22, 1.66, -3.6, -0.7, 1.4], "r²SCAN+rVV10": [0.21, 1.71, -4.2, -1.1, 1.1], "optB88-vdW": [0.23, 1.73, -4.3, -1.2, 1.0], "RPBE": [-0.26, 1.62, -3.2, -0.3, 1.8], "bonds_at_the_saddle": "N–H 1.59 Å", "log10_prefactor": 14.0}, {"step": "(CH3)3CNH* + H* → (CH3)3CNH2*", "rev-vdW-DF2": [0.36, 1.37, -1.2, 1.2, 3.0], "r²SCAN+rVV10": [0.4, 1.5, -2.6, 0.1, 2.0], "optB88-vdW": [0.45, 1.45, -2.1, 0.5, 2.3], "RPBE": [0.4, 1.48, -2.4, 0.3, 2.1], "bonds_at_the_saddle": "N–H 1.54 Å", "log10_prefactor": 13.3}, {"step": "(CH3)3CNH2* → (CH3)3CNH2(g)", "rev-vdW-DF2": [1.37, 1.37, 3.7, 6.0, 7.6], "r²SCAN+rVV10": [1.51, 1.51, 2.2, 4.7, 6.5], "optB88-vdW": [1.41, 1.41, 3.3, 5.6, 7.3], "RPBE": [0.55, 0.55, 12.4, 13.1, 13.1], "log10_prefactor": 18.0}, {"step": "CH3NCH2* → CH3NCH2(g)", "times": "2", "rev-vdW-DF2": [1.63, 1.63, 1.2, 4.1, 6.1], "r²SCAN+rVV10": [1.82, 1.82, -0.8, 2.5, 4.7], "optB88-vdW": [1.66, 1.66, 1.0, 3.9, 5.9], "RPBE": [0.84, 0.84, 9.7, 11.1, 12.0], "log10_prefactor": 18.5}, {"step": "2 H* → H2*", "times": "1/2", "rev-vdW-DF2": [0.98, 1.68, -3.9, -0.9, 1.2], "r²SCAN+rVV10": [1.19, 1.86, -5.8, -2.5, -0.1], "optB88-vdW": [1.0, 1.76, -4.7, -1.6, 0.6], "RPBE": [0.97, 1.75, -4.6, -1.5, 0.7], "bonds_at_the_saddle": "H–H 0.95 Å", "log10_prefactor": 13.8}, {"step": "H2* → H2(g)", "times": "1/2", "rev-vdW-DF2": [0.06, 0.06, 11.5, 11.4, 11.4], "r²SCAN+rVV10": [0.06, 0.06, 11.5, 11.5, 11.4], "optB88-vdW": [0.08, 0.08, 11.3, 11.3, 11.2], "RPBE": [-0.02, 0.0, 12.3, 12.1, 12.0], "log10_prefactor": 12.0}, {"step": "Mo* → Mo(s)", "reaction_energy_eV": {"rev-vdW-DF2": -0.7, "r²SCAN+rVV10": -0.64, "optB88-vdW": -0.71, "RPBE": -0.48}}, {"step": "1/2 Mo(s) + Si* → 1/2 MoSi2(s)", "times": "2", "reaction_energy_eV": {"rev-vdW-DF2": -0.72, "r²SCAN+rVV10": -0.85, "optB88-vdW": -0.66, "RPBE": -0.72}}]}, {"dose": "Si2H6", "sum": "Si2H6(g) + N* → 3 H2(g) + 1/2 N2(g) + 2 Si*", "steps": [{"step": "Si2H6(g) → Si2H6*", "rev-vdW-DF2": [-0.39, 0.0, 5.0, 5.0, 4.9], "r²SCAN+rVV10": [-0.38, 0.0, 5.0, 5.0, 4.9], "optB88-vdW": [-0.46, 0.0, 5.0, 5.0, 4.9], "RPBE": [0.21, 0.21, 0.2, 0.8, 1.3]}, {"step": "Si2H6* → SiH3SiH2* + H*", "rev-vdW-DF2": [-1.16, 0.42, 8.3, 8.9, 9.4], "r²SCAN+rVV10": [-1.33, 0.43, 8.2, 8.8, 9.3], "optB88-vdW": [-1.14, 0.5, 7.4, 8.2, 8.8], "RPBE": [-1.17, 0.47, 7.7, 8.4, 9.0], "bonds_at_the_saddle": "Si–H 1.65 Å", "log10_prefactor": 12.6}, {"step": "SiH3SiH2* → SiH2* + SiH3*", "rev-vdW-DF2": [-0.49, 0.59, 6.3, 7.4, 8.2], "r²SCAN+rVV10": [-0.58, 0.6, 6.2, 7.3, 8.1], "optB88-vdW": [-0.42, 0.65, 5.6, 6.8, 7.7], "RPBE": [-0.38, 0.7, 5.2, 6.5, 7.4], "bonds_at_the_saddle": "Si–Si 2.40 Å", "log10_prefactor": 12.6}, {"step": "SiH3* → SiH2* + H*", "rev-vdW-DF2": [-0.35, 0.28, 8.9, 9.3, 9.6], "r²SCAN+rVV10": [-0.47, 0.24, 9.2, 9.6, 9.9], "optB88-vdW": [-0.28, 0.4, 7.5, 8.2, 8.7], "RPBE": [-0.2, 0.49, 6.6, 7.4, 8.0], "bonds_at_the_saddle": "Si–H 1.99 Å", "log10_prefactor": 11.7}, {"step": "SiH2* → SiH* + H*", "times": "2", "rev-vdW-DF2": [-0.22, 0.57, 6.9, 7.9, 8.6], "r²SCAN+rVV10": [-0.29, 0.65, 6.1, 7.3, 8.1], "optB88-vdW": [-0.13, 0.63, 6.4, 7.4, 8.2], "RPBE": [-0.25, 0.64, 6.2, 7.3, 8.1], "bonds_at_the_saddle": "Si–H 2.00 Å", "log10_prefactor": 13.0}, {"step": "SiH* → Si* + H*", "times": "2", "rev-vdW-DF2": [-0.4, 0.44, 8.8, 9.6, 10.1], "r²SCAN+rVV10": [-0.34, 0.53, 7.9, 8.8, 9.5], "optB88-vdW": [-0.42, 0.46, 8.6, 9.4, 10.0], "RPBE": [-0.44, 0.44, 8.8, 9.6, 10.1], "bonds_at_the_saddle": "Si–H 1.57 Å", "log10_prefactor": 13.4}, {"step": "2 H* → H2*", "times": "3", "values": "as above"}, {"step": "H2* → H2(g)", "times": "3", "values": "as above"}, {"step": "2 N* → N2*", "times": "1/2", "rev-vdW-DF2": [1.78, 2.81, -16.4, -11.2, -7.6], "r²SCAN+rVV10": [1.93, 3.0, -18.4, -12.9, -9.0], "optB88-vdW": [1.82, 2.87, -17.1, -11.8, -8.0], "RPBE": [1.1, 2.73, -15.5, -10.5, -6.9], "bonds_at_the_saddle": "N–N 1.85 Å", "log10_prefactor": 13.5}, {"step": "N2* → N2(g)", "times": "1/2", "rev-vdW-DF2": [0.12, 0.12, 12.1, 12.2, 12.2], "r²SCAN+rVV10": [0.12, 0.12, 12.1, 12.2, 12.2], "optB88-vdW": [0.16, 0.16, 11.7, 11.9, 11.9], "RPBE": [-0.06, 0.0, 13.0, 13.1, 13.1], "log10_prefactor": 13.3}]}]}, "competing_reactions": {"fastest_steps_of_each_reactant_and_ligand": {"Mo((CH3)3CN)2(N(CH3)2)2*": [{"step": "Mo((CH3)3CN)2(N(CH3)2)2* → Mo((CH3)3CN)2(N(CH3)2)* + N(CH3)2*", "values": "as above"}, {"step": "Mo((CH3)3CN)2(N(CH3)2)2* + H* → Mo((CH3)3CN)2(N(CH3)2)* + HN(CH3)2*", "rev-vdW-DF2": [-1.14, 1.59, -2.4, 0.4, 2.4], "r²SCAN+rVV10": [-1.21, 1.73, -4.0, -0.9, 1.3], "optB88-vdW": [-0.95, 1.68, -3.4, -0.4, 1.8], "RPBE": [-1.35, 1.57, -2.3, 0.5, 2.5], "bonds_at_the_saddle": "Mo–N 3.65 Å, N–H 1.45 Å", "log10_prefactor": 14.4}, {"step": "Mo((CH3)3CN)2(N(CH3)2)2* → Mo((CH3)3CN)2(CH3NCH2)(N(CH3)2)* + H*", "rev-vdW-DF2": [0.04, 1.36, -2.2, 0.2, 1.8], "r²SCAN+rVV10": [-0.03, 1.47, -3.3, -0.8, 1.0], "optB88-vdW": [0.07, 1.39, -2.4, 0.0, 1.7], "RPBE": [-0.18, 2.11, -10.1, -6.4, -3.7], "bonds_at_the_saddle": "C–H 1.62 Å", "log10_prefactor": 12.2}, {"step": "Mo((CH3)3CN)2(N(CH3)2)2* → Mo((CH3)3CN)2(N(CH3)2)2(g)", "rev-vdW-DF2": [3.08, 3.08, -8.6, -3.1, 0.7], "r²SCAN+rVV10": [3.47, 3.47, -12.7, -6.5, -2.1], "optB88-vdW": [3.25, 3.25, -10.4, -4.6, -0.5], "RPBE": [0.06, 0.06, 13.0, 13.1, 13.1], "log10_prefactor": 24.0}], "Si2H6*": [{"step": "Si2H6* → Si2H6(g)", "rev-vdW-DF2": [0.39, 0.39, 11.4, 12.0, 12.3], "r²SCAN+rVV10": [0.38, 0.38, 11.6, 12.1, 12.4], "optB88-vdW": [0.46, 0.46, 10.7, 11.3, 11.8], "RPBE": [-0.21, 0.0, 13.0, 13.1, 13.1], "log10_prefactor": 15.4}, {"step": "Si2H6* → SiH3SiH2* + H*", "values": "as above"}, {"step": "Si2H6* → 2 SiH3*", "note": "Its top is the highest of several saddles.", "rev-vdW-DF2": [-1.29, 0.57, 6.0, 7.0, 7.7], "r²SCAN+rVV10": [-1.45, 0.52, 6.5, 7.4, 8.1], "optB88-vdW": [-1.28, 0.67, 5.0, 6.2, 7.0], "RPBE": [-1.35, 0.73, 4.2, 5.6, 6.5], "bonds_at_the_saddle": "Si–Si 2.58 Å", "log10_prefactor": 12.0}], "(CH3)3CN*": [{"step": "(CH3)3CN* → CH3C(CH2)(CH3)N* + H*", "rev-vdW-DF2": [-0.4, 1.81, -5.0, -1.9, 0.3], "r²SCAN+rVV10": [-0.52, 1.79, -4.8, -1.7, 0.5], "optB88-vdW": [-0.41, 1.91, -6.0, -2.7, -0.4], "RPBE": [-0.38, 1.85, -5.4, -2.2, 0.0], "bonds_at_the_saddle": "C–H 1.47 Å", "log10_prefactor": 14.1}], "N(CH3)2*": [{"step": "N(CH3)2* → CH3NCH2* + H*", "values": "as above"}]}, "the_precursor_alone": {"about": "One dose and purge of the precursor on the clean face at 400 °C, in rev-vdW-DF2's simulation.", "gases_given_off_less_taken_up_per_nm2": {"CH3NCH2(g)": 9.3, "CH3C(CH2)CH3(g)": 7.7, "H2(g)": 6.6, "Mo((CH3)3CN)2(N(CH3)2)2(g)": -4.7, "(CH3)3CNH2(g)": 1.7, "HN(CH3)2(g)": 0.16, "NH3(g)": 0.027}, "left_on_each_nm2": {"N*": 7.7, "H*": 0.12}, "one_of_its_routes": "3/7 MoSi2(s) + Mo((CH3)3CN)2(N(CH3)2)2(g) → 2/7 Mo5Si3(s) + (CH3)3CNH2(g) + CH3C(CH2)CH3(g) + 2 CH3NCH2(g) + 1/2 H2(g) + N*", "steps": [{"step": "Mo((CH3)3CN)2(N(CH3)2)2(g) → Mo((CH3)3CN)2(N(CH3)2)2*", "values": "as above"}, {"step": "Mo((CH3)3CN)2(N(CH3)2)2* → Mo((CH3)3CN)2(N(CH3)2)* + N(CH3)2*", "values": "as above"}, {"step": "Mo((CH3)3CN)2(N(CH3)2)* → Mo((CH3)3CN)2* + N(CH3)2*", "values": "as above"}, {"step": "Mo((CH3)3CN)2* → Mo((CH3)3CN)* + (CH3)3CN*", "values": "as above"}, {"step": "Mo((CH3)3CN)* → Mo(CH3C(CH2)(CH3)N)* + H*", "values": "as above"}, {"step": "Mo(CH3C(CH2)(CH3)N)* → Mo* + CH3C(CH2)(CH3)N*", "values": "as above"}, {"step": "CH3C(CH2)(CH3)N* → CH3C(CH2)CH3* + N*", "values": "as above"}, {"step": "CH3C(CH2)CH3* → CH3C(CH2)CH3(g)", "values": "as above"}, {"step": "N(CH3)2* → CH3NCH2* + H*", "times": "2", "values": "as above"}, {"step": "(CH3)3CN* + H* → (CH3)3CNH*", "values": "as above"}, {"step": "(CH3)3CNH* + H* → (CH3)3CNH2*", "values": "as above"}, {"step": "(CH3)3CNH2* → (CH3)3CNH2(g)", "values": "as above"}, {"step": "CH3NCH2* → CH3NCH2(g)", "times": "2", "values": "as above"}, {"step": "2 H* → H2*", "times": "1/2", "values": "as above"}, {"step": "H2* → H2(g)", "times": "1/2", "values": "as above"}, {"step": "Mo* → Mo(s)", "values": "as above"}, {"step": "5/7 MoSi2(s) → 1/7 Mo5Si3(s) + Si*", "times": "2", "reaction_energy_eV": {"rev-vdW-DF2": 0.59, "r²SCAN+rVV10": 0.69, "optB88-vdW": 0.53, "RPBE": 0.58}}, {"step": "1/2 Mo(s) + Si* → 1/2 MoSi2(s)", "times": "2", "values": "as above"}]}, "by_thermodynamics": {"about": "Each reactant's most favourable overall reaction by itself or with the film, whatever its rate, among the calculated solids and this network's gases, by rev-vdW-DF2's free energy at 300 °C.", "Mo((CH3)3CN)2(N(CH3)2)2": {"reaction": "13/6 MoSi2(s) + Mo((CH3)3CN)2(N(CH3)2)2(g) → Si3N4(s) + 19/6 MoC(s) + 4/3 SiC(s) + 15/2 CH4(g)", "electronic energy, and free energy at 200, 300 and 400 °C with each gas at 1 bar, in eV": {"rev-vdW-DF2": [-10.04, -14.23, -14.95, -15.66], "r²SCAN+rVV10": [-10.97, -15.16, -15.88, -16.59], "optB88-vdW": [-10.77, -14.96, -15.68, -16.39], "RPBE": [-8.23, -12.43, -13.14, -13.85]}, "agreement": "The functionals agree on the sign at 300 °C, where they differ by up to 2.74 eV, or 18% of its mean size."}, "Si2H6": {"reaction": "Si2H6(g) → 2 Si(s) + 3 H2(g)", "electronic energy, and free energy at 200, 300 and 400 °C with each gas at 1 bar, in eV": {"rev-vdW-DF2": [-0.58, -1.56, -1.74, -1.92], "r²SCAN+rVV10": [-0.48, -1.46, -1.64, -1.82], "optB88-vdW": [-0.52, -1.49, -1.67, -1.86], "RPBE": [-0.12, -1.1, -1.28, -1.46]}, "agreement": "The functionals agree on the sign at 300 °C, where they differ by up to 0.46 eV, or 29% of its mean size."}}, "decomposition_in_the_gas": {"method": "Single points in Gaussian bases in our DFT code, on PBE0-D3(BJ) structures, for the single steps that a search with the learned potential OrbMol-v2 found likeliest. Saddles have transition-state theory's rates, and bonds that break without one a ceiling, from rejoining at every collision. The rates are for 10 Pa of the vapour in 100 Pa of N2, and are forward ones alone, so less is lost where the products rejoin. Surfaces, chains and routes of several steps aren't counted, and can be far faster. Against 5 measured rates of silanes' and aluminium alkyls' eliminations at high pressure, the rates were off by a mean factor of 18.1 in ωB97M-V, 19.8 in PBE0-D3(BJ) and 86.0 in r²SCAN-D4. As free-energy barriers, in ωB97M-V, 8 differences between them of over 0.2 eV (0.68 on average) were 29% off, and 100% had the right sign. So ωB97M-V missed our pass mark (tenfold, with differences under 50% off and 85% right in sign). No transition metal's rate was checked, nor the slowing at low pressure. These rates aren't in the simulation.", "Mo((CH3)3CN)2(N(CH3)2)2": {"fastest_at_400_°C": "Mo((CH3)3CN)2(N(CH3)2)2 → Mo(CH3C(CH3)N)((CH3)3CN)(N(CH3)2)2 + CH3", "log10 of a ceiling on the calculated channels' forward rate per second at 200, 300 and 400 °C": {"ωB97M-V": [-6.4, -2.9, 0.1], "PBE0-D3(BJ)": [-5.2, -2.0, 0.5], "r²SCAN-D4": [-5.2, -1.6, 1.5], "ωB97M(2)": [-6.3, -3.0, -0.6]}}, "Si2H6": {"fastest_at_400_°C": "Si2H6 → SiH4 + SiH2", "doubts": ["Some of these results are doubtful; see the notes after them."], "log10 of the calculated channels' forward rate per second at 200, 300 and 400 °C": {"ωB97M-V": [-7.6, -3.8, -1.2], "PBE0-D3(BJ)": [-9.8, -5.4, -2.5], "r²SCAN-D4": [-9.9, -5.5, -2.6], "ωB97M(2)": [-8.0, -4.1, -1.5], "CCSD(T)": [-8.0, -4.1, -1.5]}, "notes_on_the_results": {"doubts": ["This molecule is one of the check's. At 327 °C and high pressure, ωB97M-V's rate for single molecules is 25 times too fast."]}}}}, "simulated_growth": {"about": "Simulated every 25 °C. Growth is the metal's atoms a nm² in the last cycle, and counts from 0.15. It's unlimited, as in chemical vapour deposition, if it's over 30 or if a dose of the precursor by itself still deposits over a quarter as much after 200 to 1,900 s of it, on the shared steps, which lack any traps or routes that this cycle's add. That deposit may then still be changing, by tenfold or more. What one reactant deposits otherwise is named at about that share, and etching is a net loss of the metal. Such rates assume an endless supply of gas. Self-limited growth needn't be saturated, since the cycle may clear the residues that stop a reactant by itself. A window is where growth is self-limited, the metal's share of the deposit is within 9 at.% of the film's, the precursor doesn't go on depositing with its residues, and no foreign solid is named. One is named only if it's favoured at the end of every dose (in unlimited growth, of the precursor's), among the elements and the incomplete set of compounds, nearly all binary, that were calculated. The face also has to hold over one atom a nm² of each of its foreign elements, even if only in whole ligands, so a solid may be favoured within a window too. Of several, the one that gains most for each of its atoms is named, though another may be more stable. All four functionals put every checked deposition from a halide, a carbonyl or RuO4 too far uphill, by about half of its enthalpy's mean size, so a lack of growth, or etching, may be false even where they agree.", "doubt": "Any metal from the precursor by itself grows at this compound face's rates, though it would soon cover the face, so such growth may be false. The precursor's carbon has no sink in the model's main runs, so any that stays shuts the face, and limits the growth by assumption. A lack of deposition by the precursor alone, or a window's upper end, is therefore no sign that it's stable. In the other limit, if its carbon can also become graphite with no barrier, which may be too easy, the precursor alone first goes on depositing at 500 °C in rev-vdW-DF2. Only bare C atoms and chains become graphite, so any other fragments can jam the face, and delay that by over 100 K. Near or below the simulated amounts of N* and Si*, DFT's layers rebuild the face or react, so their saturation is unsure, and a real face may go on reacting.", "rev-vdW-DF2": {"outcomes": {"50 to 475 °C": "no growth of MoSi2, with solid Si3N4 favoured", "500 to 650 °C": "unlimited growth, with solid Si3N4 favoured; the precursor by itself deposits more if its residues can form MoN"}, "°C": [100, 150, 200, 250, 300, 350, 400], "Mo in a cycle": [0, 0, 0.0073, 0.021, 0, 0, 0.0058], "Si in a cycle": [0, 0.0056, 0.015, 0.043, 0, 0, 0.011], "Mo from the precursor alone, with no sink for its carbon": [0, 0, 0.011, 0.011, 0.011, 0, 0], "Mo from the precursor alone, if its residues can form solids, and its carbon graphite, with no barrier": [0, 0, 0.028, 0.023, 0.015, 0.0059, 0], "still_changing_in_the_last_cycle": "175 and 225 to 275 °C", "earlier_cycles_that_did_grow_where_the_last_doesn't,_if_ten_or_more": {"275 °C": 13, "300 °C": 12}, "C left in broken ligands by its first dose": [0, 0, 0, 0.0056, 0], "at_400_°C_where_the_cycles_give_no_growth": {"left_on_each_nm2": {"Si*": 17, "N*": 10}, "most_limiting_step": "2 N* → N2*, in the dose and purge of Si2H6. Its barrier on the bare face is 2.81 eV. Made ten times faster both ways, it raises the growth a few cycles later from 0.0058 to 0.032, the most of 19 tried that pile up no residue. Over the last 20 of 200 more cycles the mean growth is 0.037 with that haste, and 0.0058 without."}}, "r²SCAN+rVV10": {"outcomes": {"50 to 225 °C": "no growth of MoSi2, with solid Si3N4 favoured", "250 to 300 °C": "no growth of MoSi2, with solid Si3N4 favoured; the precursor by itself deposits more if its residues can form MoN", "325 to 525 °C": "no growth of MoSi2, with solid Si3N4 favoured", "550 to 650 °C": "unlimited growth, with solid Si3N4 favoured; the precursor by itself deposits more if its residues can form MoN"}, "°C": [100, 150, 200, 250, 300, 350, 400], "Mo in a cycle": [0, 0, 0.019, 0.0073, 0, 0, 0], "Si in a cycle": [0, 0, 0.038, 0.015, 0.0084, 0, 0], "Mo from the precursor alone, with no sink for its carbon": [0, 0, 0.021, 0.025, 0.0056, 0, 0], "the same if its residues can form solids": [0, 0, 0.025, 0.18, 0.85, 0, 0], "Mo from the precursor alone, if its residues can form solids, and its carbon graphite, with no barrier": [0, 0, 0.025, 0.18, 0.85, 0, 0], "still_changing_in_the_last_cycle": "225 to 300 °C", "earlier_cycles_that_did_grow_where_the_last_doesn't,_if_ten_or_more": {"225 °C": 10, "250 °C": 19, "275 °C": 14, "300 °C": 12, "325 °C": 11}, "C left in broken ligands by its first dose": [0.03, 0.4, 0.033, 0, 0, 0, 0], "at_400_°C_where_the_cycles_give_no_growth": {"left_on_each_nm2": {"Si*": 17, "N*": 11, "H*": 0.068}, "most_limiting_step": "None was found within a few cycles, but making 2 N* → N2* ten times faster both ways helps later. Over the last 20 of 200 more cycles the mean growth is 0.0035 with that haste, and 0.00059 without. No other step was followed so long."}}, "optB88-vdW": {"outcomes": {"50 to 500 °C": "no growth of MoSi2, with solid Si3N4 favoured", "525 to 650 °C": "unlimited growth, with solid Si3N4 favoured; the precursor by itself deposits more if its residues can form MoN"}, "°C": [100, 150, 200, 250, 300, 350, 400], "Mo in a cycle": [0, 0, 0.0051, 0.027, 0.0051, 0, 0], "Si in a cycle": [0, 0, 0.01, 0.055, 0.01, 0, 0], "Mo from the precursor alone, with no sink for its carbon": [0, 0, 0.023, 0.0055, 0.011, 0.021, 0], "Mo from the precursor alone, if its residues can form solids, and its carbon graphite, with no barrier": [0, 0, 0.027, 0.012, 0.025, 0.006, 0], "still_changing_in_the_last_cycle": "200 and 250 to 325 °C", "earlier_cycles_that_did_grow_where_the_last_doesn't,_if_ten_or_more": {"300 °C": 15, "325 °C": 14, "350 °C": 10}, "C left in broken ligands by its first dose": [0, 0, 0, 0, 0.011], "at_400_°C_where_the_cycles_give_no_growth": {"left_on_each_nm2": {"Si*": 17, "N*": 11}, "most_limiting_step": "2 N* → N2*, in the dose and purge of Si2H6. Its barrier on the bare face is 2.87 eV. Made ten times faster both ways, it raises the growth a few cycles later from 0.0019 to 0.0051, the most of 19 tried that pile up no residue. Over the last 20 of 200 more cycles the mean growth is 0.011 with that haste, and 0.0017 without."}}, "RPBE": {"outcomes": {"50 to 650 °C": "no growth of MoSi2"}, "°C": [100, 150, 200, 250, 300, 350, 400], "Mo in a cycle": [0, 0, 0, 0, 0, 0, 0], "Si in a cycle": [0, 0, 0, 0, 0, 0, 0], "Mo from the precursor alone, with no sink for its carbon": [0, 0, 0, 0, 0, 0, 0], "Mo from the precursor alone, if its residues can form solids, and its carbon graphite, with no barrier": [0, 0, 0, 0, 0, 0, 0], "C left in broken ligands by its first dose": [0, 0, 0, 0, 0, 0, 0], "at_400_°C_where_the_cycles_give_no_growth": {"left_on_each_nm2": {"Si*": 6.4}, "most_limiting_step": "Mo((CH3)3CN)2(N(CH3)2)2* → Mo((CH3)3CN)2(N(CH3)2)* + N(CH3)2*, in the dose and purge of Mo((CH3)3CN)2(N(CH3)2)2. Its barrier on the bare face is 0.23 eV. Made ten times faster both ways, it raises the growth a few cycles later from 8.6e-08 to 7.7e-07, the most of 21 tried that pile up no residue. Over the last 20 of 200 more cycles the mean growth is 7.7e-07 with that haste, and 8.6e-08 without."}}, "rev-vdW-DF2, if every adsorbate crowds every other": {"50 to 275 °C": "no growth of MoSi2, with solid Si3N4 favoured", "300 to 375 °C": "no growth of MoSi2, with solid Si3N4 favoured; the precursor by itself deposits more if its residues can form MoN", "400 to 450 °C": "no growth of MoSi2, with solid Si3N4 favoured", "475 °C": "unlimited growth, with solid Si3N4 favoured", "500 to 600 °C": "unlimited growth, with solid Si3N4 favoured; the precursor by itself deposits more if its residues can form MoN", "625 to 650 °C": "no growth of MoSi2; the precursor by itself deposits more if its residues can form MoN"}}, "one_simulated_cycle": {"about": "Cycle 100 of rev-vdW-DF2's simulation at 400 °C, on each nm². Only the largest amounts are given.", "doses": [{"dose": "Mo((CH3)3CN)2(N(CH3)2)2", "gases_given_off_less_taken_up": {"CH3C(CH2)CH3(g)": 0.011, "CH3NCH2(g)": 0.011, "H2(g)": 0.0093, "Mo((CH3)3CN)2(N(CH3)2)2(g)": -0.0058}, "left_after_its_purge": {"Si*": 17, "N*": 10}, "change_in_solids": {}}, {"dose": "Si2H6", "gases_given_off_less_taken_up": {"H2(g)": 0.019, "Si2H6(g)": -0.0058}, "left_after_its_purge": {"Si*": 17, "N*": 10}, "change_in_solids": {}}]}, "simulated_window_up_to_400_°C": {"rev-vdW-DF2": "none", "r²SCAN+rVV10": "none", "optB88-vdW": "none", "RPBE": "none", "agreement": "No functional has one.", "rev-vdW-DF2, if every adsorbate crowds every other": "none"}}